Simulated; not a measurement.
{"material": "amorphous Sr₀.₇P₀.₃O₀.₈₈N₀.₃₈ on GaN", "family": "amorphous insulators on GaN and silicon carbide", "design": {"channel": "GaN", "host": "Sr", "guest": "P", "share": 0.3, "nitrogen": 0.3}, "what": "band alignment of amorphous Sr₀.₇P₀.₃O₀.₈₈N₀.₃₈ on GaN(0001)", "method": "The line-up is the mean of 10 stacks in r²SCAN, and the insulator's edges are the median of 6 vibrating cells in dielectric-dependent PBE0. All were quenched with the learned potential PET-MAD. The channel's edges are HSE06's, with spin–orbit coupling. The code is our DFT code, but for the channel's lattice and spin–orbit shift and the permittivity, which are VASP's. The interfaces are abrupt, with no interlayer. A stack has a gap if r²SCAN gives it over 0.3 eV at its one k-point. The others are averaged in, and the barriers are unsound if they are the majority. The optical permittivity is from r²SCAN in VASP.", "check_against_measurements": {"summary": "Barriers for holes were compared with 18 photoemission values from three groups, mostly of simple oxides on GaN. A change of insulator within one group's values was 0.63 eV off, against 1.03 eV for predicting no change, but among the metal oxides alone it was hardly better than predicting no change. Barriers for electrons failed the same check (1.6 eV off, no better than no change), and oxynitrides, the interface's own dipole and the other properties are unchecked.", "properties": {"barrier for holes": {"bar": "missed, with an error in a change of 0.63 eV, where 0.5 was allowed and predicting no change gives 1.03", "least_change_taken_as_resolved": "0.65 eV"}}, "failed": {"barrier for electrons": "an error in a change of 1.63 eV, against a bar of 0.50 and 1.60 for predicting no change"}}, "known_limit": "Against 12 measured cases on GaN and SiC, ten of this method's conduction edges were within about 0.8 eV, as often high as low. MgO's was about 3 eV too low, and that of an oxide of Al and Ti 1.5 eV too high. So a change in the barrier for electrons between insulators was no better than predicting none.", "caveats": ["By our own rule, a cell is partly crystallised if its cations' strongest Bragg peak is over half a perfect crystal's. Glassy ones have 0.15 to 0.4 of it, and some lie between.", "The hybrid's gaps of these glasses can miss those of real films by about 2 eV either way. Silica's is 9.9 eV against a measured 8.9 (Afanas'ev and Stesmans, 2000), and MgO's barriers on GaN are 2.3 eV for holes and 0.1 for electrons, against a measured 1.2 and 2.8 (Supardan and colleagues, 2019)."], "percent_of_stacks_with_a_gap": 30.0, "channel_gap_ev": 3.154, "values": {"electron_barrier_ev": null, "hole_barrier_ev": null, "insulator_gap_ev": 4.434, "density_g_cm3": 3.797, "optical_permittivity": 3.137}, "standard_errors_of_sampling": {"electron_barrier_ev": 0.271, "hole_barrier_ev": 0.3, "insulator_gap_ev": 0.127, "density_g_cm3": 0.064, "optical_permittivity": 0.054}, "partly_crystallised_but_counted_with_the_rest": {"stacks": "0 of 10", "cells_of_the_glass": "0 of 6"}, "definitions": "The barrier for holes is the channel's valence edge less the insulator's, and that for electrons is the insulator's conduction edge less the channel's. By our own rule, the glass's valence edge passes over one filled level for every 20 anions, which in oxides usually puts it 0.2 to 0.7 eV under the highest, and with nitrogen can put it further. Its conduction edge passes over up to as many empty levels that are spread over fewer than ten atoms.", "notes_on_the_results": {"why_null": "Most of this design's stacks have no gap, so charge can cross their interfaces and pin the line-up. The mean barriers are left null, as are those of each stack with no gap."}, "run_times": ["r²SCAN and HSE06 on the channel's crystal in our DFT code (4 atoms): 11 s on 16 vCPUs (Intel Xeon).", "melt, quench and vibrations of the glass with PET-MAD, 6 runs (106 atoms): 1,829 to 1,896 s each on 4 vCPUs (AMD EPYC).", "r²SCAN relaxation of the glass in our DFT code, 6 runs (106 atoms): 182 to 665 s each on 16 vCPUs (AMD EPYC, Intel Xeon).", "levels of the glass in our DFT code, once with HSE06 and twice with dielectric-dependent PBE0, 6 runs (106 atoms): 211 to 409 s each on 16 vCPUs (AMD EPYC, Intel Xeon).", "melt and quench of the insulator on the channel with PET-MAD, 10 runs (289 atoms): 695 to 4,413 s each on 16 vCPUs (AMD EPYC, Intel Xeon).", "r²SCAN relaxation of the stack in our DFT code, 10 runs (379 atoms): 596 to 2,783 s each on 16 vCPUs (AMD EPYC, Intel Xeon)."]}